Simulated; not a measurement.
{"formula": "Ca2NbWN5", "space_group": "Cmc2_1", "property": "spin–orbit splittings at the band edges", "method": {"name": "r²SCAN with spin–orbit coupling", "program": "dft", "known_error": "In our tests on 11 semiconductors with no atom heavier than tellurium, r²SCAN's split-off energies were typically 5% under the measured ones (in Carrier and Wei, arXiv:cond-mat/0403409), while its gaps are usually too narrow, and its spin splittings have had only one test against measurement (Sakano et al., arXiv:1205.3005)."}, "notes": ["The bands, and so the gap, were made self-consistent with spin–orbit coupling, with no atom moved.", "Coordinates of k are in the reciprocal axes of the conventional cell.", "The remaining notes are on the crystal's structure and ground state.", "The gap in r²SCAN is typically 20 to 30% too narrow, by our tests."], "values": {"r²SCAN_gap_without_the_coupling_eV": 2.1, "r²SCAN_gap_with_the_coupling_eV": 2.07, "valence_top_at": "near k = (0.2, 0.96, 0)", "conduction_bottom_at": "near k = (0.19, 0, 0)", "valence_spin_splitting_meV": 5, "conduction_spin_splitting_meV": 38}, "structure": {"cell": {"a": 3.298, "b": 13.641, "c": 10.892}, "sites": [["Ca", "4a", 0, 0.0937, 0], ["Ca", "4a", 0, 0.1448, 0.3408], ["Nb", "4a", 0, 0.2271, 0.6178], ["W", "4a", 0, 0.4465, 0.2276], ["N", "4a", 0, 0.0441, 0.6389], ["N", "4a", 0, 0.2778, 0.0076], ["N", "4a", 0, 0.3137, 0.261], ["N", "4a", 0, 0.3587, 0.6596], ["N", "4a", 0, 0.4961, 0.8764]], "relaxed_in": "r²SCAN", "starting_structure": "a calculated one from the Alexandria database"}, "ground_state": {"method": "r²SCAN", "program": "dft", "energy_above_hull_meV_per_atom": 41, "magnetic_order": "none"}, "notes_on_the_results": {"notes": ["Without the coupling, neither edge is a threefold level that lies clear of the other bands, so no split-off energy is given.", "Spins at the valence edge: the band's two branches lie 5.2 meV apart. The edge is a valley away from the k-points at which time reversal makes them meet, so it has no linear coefficient.", "Spins at the conduction edge: the band's two branches lie 38 meV apart, with their spins along [0 1 0]. The edge is a valley away from the k-points at which time reversal makes them meet, so it has no linear coefficient. Of such points the band comes nearest to the edge at the zone-boundary point k = (0.5, 0.5, 0), 178 meV higher, near which its branches part by 2αk, with α of 0.89 eV Å roughly along [1 0 0] and next to nothing across it."]}, "run_times": {"this_property": ["r²SCAN+SOC single point with band energies (18 atoms, 81 k-points, with a search for the band edges over many further k-points): 57 s on 16 vCPUs (AMD EPYC)."]}}